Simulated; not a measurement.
{"formula": "LaOs4Sb12", "space_group": "Im-3", "property": "relaxed structure and ground state", "method": {"name": "BEEF-vdW", "program": "VASP 6.6.1", "in_general": "The crystal is relaxed with density functional theory in VASP, a plane-wave PAW code, using BEEF-vdW, a nonlocal van der Waals functional that was trained on molecules, solids and surfaces, with spin. DFT starts from a learned potential's guess (PET-MAD or PET-OMat) where that lies near the starting structure, and from the starting structure too where the guess goes far. A few collinear magnetic orders are tried wherever a moment survives, and the relaxation keeps the starting symmetry unless such an order lowers it. All this is at 0 K, for perfectly ordered crystals, without zero-point energy, spin–orbit coupling or a Hubbard U. VASP gives the energies, forces and stresses, and our own optimiser moves the atoms and the cell, with the stress corrected for the finite cutoff."}, "structure": {"cell": {"a": 9.479}, "sites": [["La", "2a", 0, 0, 0], ["Os", "8c", 0.25, 0.25, 0.25], ["Sb", "24g", 0, 0.1569, 0.3393]], "relaxed_in": "BEEF-vdW", "starting_structure": "a calculated one from the Materials Project", "before_relaxation": {"space_group": "Im-3", "cell": {"a": 9.366}, "sites": [["La", "2a", 0, 0, 0], ["Os", "8c", 0.25, 0.25, 0.25], ["Sb", "24g", 0, 0.1574, 0.3404]]}}, "values": {"volume_Å3_per_atom": 25.05, "density_g_per_cm3": 9.21, "formation_energy_eV_per_atom": -0.129, "band_gap_eV": 0.0, "magnetic_order": "none"}, "notes_on_the_results": {"notes": ["Relaxed LaOs₄Sb₁₂: space group Im-3, 17 atoms in the primitive cell, 25.05 Å³ per atom, 9.21 g/cm³", "Neighbours: La has 12 Sb at 3.54 Å [distorted icosahedron]. Os has 6 Sb at 2.67 Å [octahedron, angles 85 to 95°]. Sb has 2 Os at 2.67 Å (125° apart), 2 Sb at 2.97 and 3.05 Å and 1 La at 3.54 Å.", "Formation energy: −0.129 eV per atom, from double hcp La (space group P6_3/mmc), hcp Os (space group P6_3/mmc) and rhombohedral Sb (space group R-3m).", "Magnetism: no moments survive from a start with parallel spins.", "Band gap (BEEF-vdW): none, so it is a metal. Its Fermi level lies about 0.4 eV below a gap of about 0.6 eV, with 1 hole between them for every 17 atoms. The density of states at the Fermi level, averaged over about 0.1 eV, is 0.65 per eV per atom."]}, "run_times": {"this_calculation": ["VASP, BEEF-vdW single point, 2 runs (17 atoms): 2.4 min (3×3×3 k-mesh, spin-polarised, light settings) and 4.2 min (5×5×5 k-mesh) on 32 vCPUs (AMD EPYC).", "The learned potential PET-OMat, finite-difference Hessian to precondition DFT's relaxation (17 atoms): 9 s on 4 vCPUs (AMD EPYC).", "VASP, BEEF-vdW relaxation (17 atoms, 4×4×4 k-mesh, 4 steps): 12 min on 32 vCPUs (AMD EPYC).", "VASP, BEEF-vdW single point with band energies (17 atoms, 5×5×5 k-mesh, bands at 23 k-points): 11 min on 32 vCPUs (AMD EPYC).", "Together these used 16 vCPU-hours."]}}